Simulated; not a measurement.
{"molecule": "Ru(dmae)", "what": "How (2-dimethylaminoethoxo)ruthenium ionises, takes up an electron and breaks into ions, in the gas", "formula": "C4H10NORu", "ligands": {"dmae": "2-dimethylaminoethoxo"}, "about": "Each species is calculated as one molecule in vacuum, in its lowest form found. Molecules are chosen to fill series, and some have never been made.", "series": ["The ions of M(dmae), in the gas", "The ions of RuX, in the gas", "Ions by the loss of dmae from M(dmae), in the gas", "Ions by the loss of X from RuX, in the gas"], "method": {"program": "PySCF 2.15.1, with density fitting. Our own code converges most of its orbitals, by direct minimisation, moves the atoms, and does some of its sums in a faster order.", "structures": "Relaxed in ωB97X-D3(BJ) and def2-TZVP (def2-SVP on C and H past 12 atoms), with core potentials beyond Kr, and with diffuse s and p functions for an anion. Differences of its forces gave the harmonic vibrations. Hirshfeld's charges and spins rest on spherical, spin-restricted Hartree–Fock atoms in their ground configurations, with fractional fillings.", "search": "A neutral's shapes, conformers and spins were searched with the learned potential OrbMol-v2, and then with DFT. Each ion was relaxed in its likely spins, first in def2-SVP, from the neutral's structure, from forms that the potential proposed and, with up to 8 atoms, from stretched and bent ones. It's the lowest form that any start reached, even if its bonds changed. Other isomers weren't searched for, and may lie lower. dmae⁺ was also given a start with a hydrogen moved on to its N. For dmae⁺, a low form with other bonds that the search had passed over was then tried in ωB97M-V. Whatever its spin, such a further form is given only if, with the shared terms, it's over 0.05 eV below the first in ωB97M-V, and below it in another functional too.", "energies": "Differences of single points on those structures, with all electrons and scalar relativity (X2C), in x2c-TZVPPall with diffuse s, p and d functions (on H, x2c-TZVPall with a diffuse s). Each electronic state is the lowest found in ωB97X-D3(BJ), and the other methods start from it. Open shells are unrestricted, and so is a singlet where that was found to lower it. The main method is ωB97M-V, whose VV10 term is added after convergence, and B2GP-PLYP is a double hybrid. Each species has the spin that is lowest in ωB97M-V, unless all three other functionals put another lower. PBE0, and r²SCAN more so, tend to spread a hole or an extra electron too widely, which makes such ions too stable. An anion counts only if it holds its electron, in ωB97M-V and at its own structure, since the energy of one that doesn't depends on the basis.", "CCSD(T)": "On BHandHLYP's determinant of the same state, in x2c-QZVPPall with diffuse s to f functions (on H, x2c-TZVPPall with diffuse s and p). The empty orbitals are cut to the natural ones with fillings over about 10⁻⁴, and MP2 adds the rest. The valence is correlated, with the outer core of groups 1 to 12 and the filled d shell of groups 13 and 14. It isn't extrapolated to a complete basis.", "shared_terms": "Every method's value includes the same spin–orbit shift, from two-component X2C with Boettger's screening, in a split-valence basis, with 30% exact and 70% non-collinear Slater exchange, whose spin part is scaled where a transition metal's spin would otherwise change. In tests that scaling itself lowered a state by up to 0.14 eV (2% of an ionisation energy), and which states had it isn't recorded. The shift can also miss much of a degenerate level's lowering, which matters most in small radicals of heavy metals. Adiabatic values and thresholds are for 0 K, with the same unscaled zero-point energies. Vertical ones have none. An affinity is positive where the anion lies below the neutral.", "neutrals_whose_search_was_refined_in_PBE0-D3(BJ)_in_dft": ["Ru(dmae)", "dmae"]}, "checks_against_measurements": ["On 24 measured vertical ionisation energies of transition metals' compounds (d⁰ and d¹⁰ halides and oxides, metallocenes and two carbonyls), ωB97M-V is off by a mean of 0.22 eV (2.3%), which passes the limit of 5% that was set beforehand, as do its trends. It had no case like this one, so this counts as unchecked.", "On 23 measured adiabatic ionisation energies of transition metals' compounds (small oxides, carbonyls, Cp compounds and three monofluorides), ωB97M-V is off by a mean of 0.22 eV (2.9%), which passes the limit of 5% that was set beforehand, as do its trends. It had no case like this one, so this counts as unchecked.", "On 36 measured adiabatic electron affinities of transition metals' compounds (mostly oxides and carbonyls, with only two halides), ωB97M-V is off by a mean of 0.20 eV (9.8%), which passes the limit of 12% that was set beforehand, as do its trends. It had no case like this one, so this counts as unchecked.", "On 14 measured vertical detachment energies (two thirds of them of metal halides' closed-shell anions), ωB97M-V is off by a mean of 0.13 eV (2.7%), but that is too few to judge. It gave no value for 1 more. Its mean signed error is -2.0%, and its largest is 0.22 eV. Its differences between related molecules are 17% off, and 5 of the 5 that are clearly not zero have the right sign. The other methods' mean errors are PBE0-D3(BJ) 11.1% on 14, r²SCAN-D4 15.0% on 14, B2GP-PLYP-D3(BJ) 5.4% on 14, CCSD(T) 1.2% on 14.", "On 16 measured thresholds of dissociative ionisation (of halomethanes, three hydrides and three carbonyls), ωB97M-V is off by a mean of 0.25 eV (2.1%), which passes the limit of 3% that was set beforehand, as do its trends. It had no case like this one, so this counts as unchecked.", "Vertical affinities and the other thresholds have no check of their own."], "check_of_the_search": "120 of these molecules, of up to 25 atoms, were drawn at random and calculated again from other starts, with twice the search. Of 63 main-group ones, 59 kept their ionisation energies and adiabatic affinity within 0.05 eV (about 0.5% of an ionisation energy), and in 1 a value changed by over 0.2 eV or only one search found the ion. Of 57 with a transition metal, 54 kept their ionisation energies and adiabatic affinity within 0.05 eV (about 0.5% of an ionisation energy), and in none a value changed by over 0.2 eV or only one search found the ion.", "check_in_a_second_code": "Psi4 1.11 repeated ωB97M-V's single points for 56 small molecules drawn at random, from its own first guess and with no search for the electronic state. Of 99 adiabatic ionisation energies and affinities, 88 agree within 0.02 eV (about 0.2% of an ionisation energy, or 1% of an affinity), and 9 differ by over 0.1 eV. In 8 of those Psi4's total energies are the higher, as they would be if it stopped in a higher state. The median difference is 0.3 meV. ", "doubts": ["One determinant may give only part of the spin–orbit lowering of the free Ru, so thresholds that produce it may be too high.", "One determinant may give only part of the spin–orbit lowering of the free Ru⁺, so thresholds that produce it may be too high.", "One determinant may give only part of the spin–orbit lowering of the free Ru⁻, so thresholds that produce it may be too high.", "Some of these results are doubtful; see the notes after them."], "ionisation": {"vertical_ionisation_energy": {"eV": {"ωB97M-V": 5.75, "PBE0-D3(BJ)": 5.62, "r²SCAN-D4": 5.67, "B2GP-PLYP-D3(BJ)": 5.68, "CCSD(T)": 5.76}, "agreement": "They agree on its sign, and span 0.14 eV (2% of ωB97M-V's).", "of_which_eV": {"spin–orbit": 0.01}}, "adiabatic_ionisation_energy": {"eV": {"ωB97M-V": 5.7, "PBE0-D3(BJ)": 5.57, "r²SCAN-D4": 5.61, "B2GP-PLYP-D3(BJ)": 5.61, "CCSD(T)": 5.71}, "agreement": "They agree on its sign, and span 0.14 eV (2% of ωB97M-V's).", "of_which_eV": {"zero-point": 0.03, "spin–orbit": 0.02}}, "the_ion's_relaxation_from_the_neutral's_structure_in_ωB97M-V_eV": -0.09, "the_orbital_that_is_emptied_in_ωB97M-V": {"percent_on": {"Ru 4d": 75, "Ru 5s": 17, "O 2p": 4}, "rms_radius_Å": 1.4, "without_that_electron_it_is_a": "triplet"}}, "attachment": {"adiabatic_electron_affinity": {"eV": {"ωB97M-V": 0.4, "PBE0-D3(BJ)": 0.56, "r²SCAN-D4": 0.61, "B2GP-PLYP-D3(BJ)": 0.5, "CCSD(T)": 0.58}, "agreement": "They agree on its sign, and span 0.21 eV (52% of ωB97M-V's).", "of_which_eV": {"zero-point": 0.08, "spin–orbit": -0.02}}, "anion's_vertical_detachment_energy": {"eV": {"ωB97M-V": 0.48, "PBE0-D3(BJ)": 0.62, "r²SCAN-D4": 0.78, "B2GP-PLYP-D3(BJ)": 0.61, "CCSD(T)": 0.77}, "agreement": "They agree on its sign, and span 0.30 eV (63% of ωB97M-V's).", "of_which_eV": {"spin–orbit": -0.1}}, "the_extra_electron's_orbital_in_the_relaxed_anion_in_ωB97M-V": {"percent_on": {"Ru 5s": 71, "beyond the free atoms' filled and partly filled shells": 19}, "rms_radius_Å": 2.5, "without_that_electron_it_is_a": "quartet"}, "notes": ["At the neutral's structure, Ru(dmae)⁻ isn't bound in these calculations, so no vertical affinity is given.", "With its dipole of 4.4 D in ωB97M-V, the neutral may hold an electron very weakly at its own structure, farther out than these bases reach."]}, "breaking": {"a_threshold_is": "The least energy that an electron has to bring, for two parts at rest in their lowest forms. An ion can appear later than that, since no barrier or rate of breaking is calculated, and attachment happens only at the molecule's resonances, which aren't calculated either. A negative threshold means that the step gives out energy. To break a bond into neutrals or an ion pair, an electron usually has to excite the molecule first, which can take several eV more than the energy given. Only the breaks that are listed were calculated, and another, such as one within a ligand or the loss of H2 or HX, may need less.", "breaks": [{"parts": [{"species": "Ru", "name": "ruthenium atom", "spins": {"Ru": "quintet", "Ru⁺": "quartet", "Ru⁻": "quartet"}, "in_ωB97M-V_eV": {"adiabatic ionisation energy": 6.88, "adiabatic electron affinity": 0.95}}, {"species": "dmae", "name": "2-dimethylaminoethoxyl radical", "spins": {"dmae": "doublet", "dmae⁺": "singlet", "dmae⁻": "singlet"}, "in_ωB97M-V_eV": {"adiabatic ionisation energy, to dmae⁺ (rearranged)": 4.69, "adiabatic electron affinity": 1.74}, "notes": ["dmae⁺ has 1 stretched or broken C–H bond (2.31 Å) and 1 new N–H contact at a bonding distance (1.03 Å).", "In the search's def2-SVP, the lowest form with the neutral's bonds is a triplet 3.1 eV higher, which may not be a minimum."]}], "thresholds": [{"bond dissociation energy at 0 K": "Ru(dmae) → Ru + dmae", "eV": {"ωB97M-V": 3.39, "PBE0-D3(BJ)": 2.93, "r²SCAN-D4": 3.05, "B2GP-PLYP-D3(BJ)": 3.34, "CCSD(T)": 3.43}, "agreement": "They agree on its sign, and span 0.50 eV (15% of ωB97M-V's).", "of_which_eV": {"zero-point": -0.13, "spin–orbit": 0.02}}, {"dissociative ionisation": "e⁻ + Ru(dmae) → Ru⁺ + dmae + 2 e⁻", "eV": {"ωB97M-V": 10.27, "PBE0-D3(BJ)": 10.24, "r²SCAN-D4": 10.57, "B2GP-PLYP-D3(BJ)": 10.5, "CCSD(T)": 10.64}, "agreement": "They agree on its sign, and span 0.40 eV (4% of ωB97M-V's).", "of_which_eV": {"zero-point": -0.13, "spin–orbit": -0.13}, "dissociation_energy_of_Ru(dmae)⁺_into_these_in_ωB97M-V_eV": 4.57}, {"dissociative ionisation": "e⁻ + Ru(dmae) → Ru + dmae⁺ (rearranged) + 2 e⁻", "eV": {"ωB97M-V": 8.08, "PBE0-D3(BJ)": 7.83, "r²SCAN-D4": 8.12, "B2GP-PLYP-D3(BJ)": 7.9, "CCSD(T)": 8.03}, "agreement": "They agree on its sign, and span 0.29 eV (4% of ωB97M-V's).", "of_which_eV": {"zero-point": 0.0, "spin–orbit": 0.02}, "dissociation_energy_of_Ru(dmae)⁺_into_these_in_ωB97M-V_eV": 2.38}, {"dissociative attachment": "e⁻ + Ru(dmae) → Ru⁻ + dmae", "eV": {"ωB97M-V": 2.44, "PBE0-D3(BJ)": 2.16, "r²SCAN-D4": 2.21, "B2GP-PLYP-D3(BJ)": 2.49, "CCSD(T)": 2.4}, "agreement": "They agree on its sign, and span 0.33 eV (14% of ωB97M-V's).", "of_which_eV": {"zero-point": -0.13, "spin–orbit": 0.02}, "dissociation_energy_of_Ru(dmae)⁻_into_these_in_ωB97M-V_eV": 2.85}, {"dissociative attachment": "e⁻ + Ru(dmae) → Ru + dmae⁻", "eV": {"ωB97M-V": 1.66, "PBE0-D3(BJ)": 1.37, "r²SCAN-D4": 1.55, "B2GP-PLYP-D3(BJ)": 1.52, "CCSD(T)": 1.59}, "agreement": "They agree on its sign, and span 0.29 eV (17% of ωB97M-V's).", "of_which_eV": {"zero-point": -0.18, "spin–orbit": 0.02}, "dissociation_energy_of_Ru(dmae)⁻_into_these_in_ωB97M-V_eV": 2.06}, {"ion pair": "e⁻ + Ru(dmae) → Ru⁻ + dmae⁺ (rearranged) + e⁻", "eV": {"ωB97M-V": 7.13, "PBE0-D3(BJ)": 7.05, "r²SCAN-D4": 7.28, "B2GP-PLYP-D3(BJ)": 7.04, "CCSD(T)": 7.0}, "agreement": "They agree on its sign, and span 0.28 eV (4% of ωB97M-V's).", "of_which_eV": {"zero-point": 0.0, "spin–orbit": 0.02}}]}], "notes": ["In ωB97M-V the lowest dissociative ionisation here is e⁻ + Ru(dmae) → Ru + dmae⁺ (rearranged) + 2 e⁻, at 8.08 eV. It's the lowest in the other methods too.", "Of the thresholds given, the lowest whose ion keeps its own bonds is e⁻ + Ru(dmae) → Ru⁺ + dmae + 2 e⁻, at 10.27 eV.", "In ωB97M-V the lowest dissociative attachment here is e⁻ + Ru(dmae) → Ru + dmae⁻, at 1.66 eV. It's the lowest in the other methods too."]}, "structures": [{"species": "Ru(dmae)", "spin": "doublet", "⟨S²⟩_in_ωB97M-V": 0.77, "spins_relaxed": ["doublet", "quartet", "sextet"], "electronic_energies_of_other_low_spins_over_this_one_eV": {"quartet": {"ωB97M-V": 0.11, "PBE0-D3(BJ)": 0.06, "r²SCAN-D4": 0.15, "B2GP-PLYP-D3(BJ)": 0.08}}, "in_ωB97X-D3(BJ)": {"parts": [{"part": "Ru", "count": 1, "Hirshfeld_charge_e": 0.1, "Hirshfeld_spin": 0.92}, {"part": "dmae", "count": 1, "distances_Å": {"Ru–O": 1.904, "Ru–N": 2.084}, "Hirshfeld_charge_e": -0.11, "Hirshfeld_spin": 0.08}], "angles_degrees": {"N–Ru–O": [87]}, "zero_point_energy_eV": 3.976, "atoms_Å": "Ru 0.000 0.000 0.000; O -1.016 1.334 0.901; C -0.800 2.624 0.399; C -0.435 2.547 -1.079; N 0.629 1.520 -1.279; C 1.940 2.045 -0.853; C 0.698 1.140 -2.698; H -1.715 3.238 0.503; H -0.002 3.146 0.967; H -0.105 3.521 -1.490; H -1.314 2.204 -1.641; H 2.226 2.922 -1.466; H 1.898 2.333 0.204; H 2.699 1.260 -0.968; H 1.469 0.366 -2.827; H 0.957 2.011 -3.330; H -0.271 0.734 -3.012"}}, {"species": "Ru(dmae)⁺", "spin": "triplet", "⟨S²⟩_in_ωB97M-V": 2.01, "spins_relaxed": ["singlet", "triplet", "quintet", "septet"], "electronic_energies_of_other_low_spins_over_this_one_eV": {"singlet": {"ωB97M-V": 0.31, "PBE0-D3(BJ)": 0.33, "r²SCAN-D4": 0.26, "B2GP-PLYP-D3(BJ)": 0.36, "note": "This is a mixture of spins (⟨S²⟩ is 0.97 in ωB97M-V), so the pure singlet's gap may differ much. It's probably about twice as large."}}, "starts_relaxed": {"by the learned potential": 46, "by DFT": 7}, "in_ωB97X-D3(BJ)": {"parts": [{"part": "Ru", "count": 1, "Hirshfeld_charge_e": 0.66, "Hirshfeld_spin": 1.75}, {"part": "dmae", "count": 1, "distances_Å": {"Ru–O": 1.833, "Ru–N": 2.047}, "Hirshfeld_charge_e": 0.34, "Hirshfeld_spin": 0.25}], "angles_degrees": {"N–Ru–O": [86]}, "zero_point_energy_eV": 4.004, "atoms_Å": "Ru 0.000 0.000 0.000; O 1.127 1.441 -0.113; C 0.512 2.682 -0.462; C -0.904 2.664 0.082; N -1.526 1.340 -0.258; C -1.967 1.304 -1.674; C -2.676 1.064 0.634; H 1.094 3.501 -0.013; H 0.541 2.809 -1.558; H -1.527 3.487 -0.306; H -0.876 2.732 1.179; H -2.757 2.052 -1.847; H -1.119 1.518 -2.337; H -2.368 0.307 -1.907; H -3.117 0.092 0.370; H -3.445 1.844 0.521; H -2.336 1.045 1.679"}}, {"species": "Ru(dmae)⁻", "spin": "quintet", "⟨S²⟩_in_ωB97M-V": 6.01, "spins_relaxed": ["singlet", "triplet", "quintet"], "electronic_energies_of_other_low_spins_over_this_one_eV": {"singlet": {"ωB97M-V": 0.33, "PBE0-D3(BJ)": 0.41, "r²SCAN-D4": 0.4, "B2GP-PLYP-D3(BJ)": 0.45, "note": "This is a mixture of spins (⟨S²⟩ is 0.94 in ωB97M-V), so the pure singlet's gap may differ much."}, "triplet": {"ωB97M-V": 0.33, "PBE0-D3(BJ)": 0.36, "r²SCAN-D4": 0.36, "B2GP-PLYP-D3(BJ)": 0.41}}, "starts_relaxed": {"by the learned potential": 42, "by DFT": 6}, "in_ωB97X-D3(BJ)": {"parts": [{"part": "Ru", "count": 1, "Hirshfeld_charge_e": -0.42, "Hirshfeld_spin": 3.72}, {"part": "dmae", "count": 1, "distances_Å": {"Ru–O": 2.123, "Ru–N": 2.427}, "Hirshfeld_charge_e": -0.58, "Hirshfeld_spin": 0.28}], "angles_degrees": {"N–Ru–O": [77]}, "zero_point_energy_eV": 3.896, "atoms_Å": "Ru 0.000 0.000 0.000; O -0.989 1.679 0.842; C -0.775 2.891 0.238; C -0.454 2.759 -1.258; N 0.629 1.801 -1.501; C 1.911 2.281 -1.002; C 0.724 1.436 -2.905; H -1.671 3.560 0.298; H 0.047 3.481 0.723; H -0.208 3.751 -1.708; H -1.349 2.363 -1.765; H 2.216 3.229 -1.500; H 1.853 2.450 0.081; H 2.680 1.515 -1.184; H 1.497 0.664 -3.033; H 0.975 2.313 -3.545; H -0.234 1.012 -3.239"}}], "notes_on_the_results": {"doubts": ["ωB97M-V is 0.37 eV from CCSD(T) for e⁻ + Ru(dmae) → Ru⁺ + dmae + 2 e⁻, so the main value is unsure.", "CCSD(T) is unsure, since its triples move it by 0.65 eV for e⁻ + Ru(dmae) → Ru⁺ + dmae + 2 e⁻.", "The quartet of Ru(dmae) lies too close to its doublet to be sure of its spin.", "In the reference determinant of CCSD(T), Ru(dmae) is a mixture of spins (⟨S²⟩ is 0.94, against 0.75 for a pure doublet), which makes CCSD(T) and B2GP-PLYP-D3(BJ) less sure.", "The lowest state of Ru(dmae) at the anion's structure differs from the anion's by more than one electron's orbital, so a spectrum's first strong band may be another's."]}, "run_times": ["ωB97X-D3(BJ) relaxations of a neutral species, with its vibrations, and its single points in four functionals and with spin–orbit coupling, and its ions at that structure, its Hartree–Fock orbitals and its dipole in small fields, in PySCF, 2 runs (16 to 17 atoms): 694 to 2,709 s each on 8 vCPUs (AMD EPYC).", "CCSD(T) in a quadruple-zeta basis, in PySCF, 5 runs (17 atoms): 6,028 to 12,496 s each on 32 vCPUs (AMD EPYC, Intel Xeon).", "search over the ions' shapes, conformers and spins, with the learned potential OrbMol-v2, 2 runs (16 to 17 atoms): 69 to 144 s each on 4 vCPUs (AMD EPYC).", "ωB97X-D3(BJ) relaxations of a cation, with its vibrations, and its single points in four functionals and with spin–orbit coupling, in PySCF, 2 runs (16 to 17 atoms): 469 to 1,624 s each on 8 vCPUs (AMD EPYC, Intel Xeon).", "ωB97X-D3(BJ) relaxations of an anion, with its vibrations, and its single points in four functionals and with spin–orbit coupling, in PySCF, 2 runs (16 to 17 atoms): 386 to 3,126 s each on 8 vCPUs (AMD EPYC, Intel Xeon).", "ωB97X-D3(BJ) relaxations of a neutral species, with its vibrations, and its single points in four functionals and with spin–orbit coupling, and its ions at that structure, its Hartree–Fock orbitals and its dipole in small fields, in PySCF (1 atoms): 232 s on 4 vCPUs (AMD EPYC).", "CCSD(T) in a quadruple-zeta basis, in PySCF, 3 runs (1 atoms): 30 to 47 s each on 4 vCPUs (AMD EPYC).", "ωB97X-D3(BJ) relaxations of a cation, with its vibrations, and its single points in four functionals and with spin–orbit coupling, in PySCF (1 atoms): 106 s on 4 vCPUs (AMD EPYC).", "ωB97X-D3(BJ) relaxations of an anion, with its vibrations, and its single points in four functionals and with spin–orbit coupling, in PySCF (1 atoms): 84 s on 4 vCPUs (AMD EPYC).", "CCSD(T) in a quadruple-zeta basis, in PySCF, 6 runs (16 atoms): 295 to 1,180 s each on 16 vCPUs (AMD EPYC, Intel Xeon).", "ωB97X-D3(BJ) relaxations of a cation, with a single point in ωB97M-V, in PySCF (16 atoms): 28 s on 4 vCPUs (AMD EPYC)."]}